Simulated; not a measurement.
{"formula": "ZnGeO3", "space_group": "Amm2", "property": "electronic permittivity and Born charges", "method": {"name": "HSE06 perturbation theory, with the ions held, on the structure from r²SCAN", "program": "our DFT code", "known_error": "In our tests of HSE06 on 19 crystals without moments, the electronic permittivity was typically 2% from the measured one, and at worst 35% too low."}, "notes": ["The indices and the reflectance, at normal incidence, hold well below the gap and above the vibrations, and the polarisability is by Clausius and Mossotti's relation. A single permittivity is a mean over directions, and the single index and the reflectance follow from the mean electronic permittivity. The principal indices are listed lowest first, and the birefringence is their spread.", "Tensors have x along a and y in the plane of a and b, and a Born tensor is that of the atom at its site's listed position, with a row for each direction of the field. An element's sites are numbered in the structure's order.", "The structure's stability wasn't tested in HSE06.", "The remaining notes are on the crystal's structure and ground state.", "The gap of an oxide of Zn, Cd, In or tetravalent Sn in r²SCAN is often half the real one."], "structure": {"cell": {"a": 3.005, "b": 5.567, "c": 8.483}, "sites": [["Zn", "2a", 0, 0, 0], ["Ge", "2b", 0.5, 0, 0.3674], ["O", "2a", 0, 0, 0.2485], ["O", "4e", 0.5, 0.2358, 0.9731]], "relaxed_in": "r²SCAN", "starting_structure": "a calculated one from the Alexandria database"}, "values": {"electronic_permittivity": 2.91, "refractive_index": 1.71, "principal_refractive_indices": [1.616, 1.74, 1.76], "birefringence": 0.143, "reflectance_below_the_gap": 0.068, "electronic_polarisability_Å3_per_formula_unit": 6.59, "electronic_permittivity_tensor": [[3.1, 0, 0], [0, 3.03, 0], [0, 0, 2.61]], "born_charges_e": [{"site": "Zn", "mean": 2.28, "tensor": [[2.45, 0, 0], [0, 2.53, 0], [0, 0, 1.87]]}, {"site": "Ge", "mean": 3.2, "tensor": [[3.71, 0, 0], [0, 3.36, 0], [0, 0, 2.53]]}, {"site": "O1", "mean": -1.9, "tensor": [[-2.59, 0, 0], [0, -1.12, 0], [0, 0, -2.0]]}, {"site": "O2", "mean": -1.79, "tensor": [[-1.78, 0, 0], [0, -2.39, 0.54], [0, 0.57, -1.2]]}]}, "ground_state": {"method": "r²SCAN", "program": "our DFT code", "energy_above_hull_meV_per_atom": 87, "magnetic_order": "none"}, "repeats": [{"of": "the electrons' response", "report": ["VASP calculated the response to a field from finite fields in HSE06, on the structure from r²SCAN.", "Electronic permittivity ε∞, with the ions held: 3.05 along a, 2.98 along b and 2.60 along c, with a mean of 2.87. Well below the gap and above the vibrations, the mean gives a refractive index of 1.696, and the birefringence is 0.136.", "Born charges in e, as means over directions: Zn +2.28 (principal values +1.88, +2.44 and +2.52), Ge +3.19 (principal values +2.52, +3.33 and +3.70), O1 −1.90 (principal values −2.59, −1.99 and −1.13), O2 −1.78 (principal values −2.58, −1.78 and −0.99).", "VASP's response to a field is on a fixed k-mesh, and unlike our DFT code's has no test of its own error. We set its finite fields up to 2.5 times as strong as those from which VASP warns of tunnelling."]}], "notes_on_the_results": {"notes": ["The remaining notes are on the crystal's structure and ground state.", "Another structure of this formula, one from the Materials Project in space group R-3, lies 71 meV per atom below the crystal."]}, "run_times": {"this_property": ["Our DFT code, HSE06 single point (5 atoms, 72 k-points): 4 s on 16 vCPUs (AMD EPYC).", "Our DFT code, HSE06 DFPT permittivity and Born charges with their ground state (5 atoms, 72 k-points, 640-point k-mesh for the field's response in a reduced basis, 960-point k-mesh for the sum of the electric susceptibility, 36-point k-mesh for the exact exchange in that response): 9.6 min on 32 vCPUs (Intel Xeon).", "Together these used 5.1 vCPU-hours."]}}